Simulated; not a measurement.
{"formula": "MnC2O4·2H2O", "space_group": "C2/c", "property": "Bader charges", "method": {"name": "r²SCAN+U+rVV10 (U = 1.7 eV on Mn), with Bader's analysis of the density", "program": "our DFT code", "known_error": "In our tests on over 100 crystals, our DFT code's and VASP's mean charges of an element differed by 0.01 e in the median, and by about 0.3 e at most, in perchlorates, where our DFT code's match a calculation with all the electrons."}, "notes": ["A Bader charge is not an oxidation state: in a salt it's usually smaller, and in an alloy it also counts how the atoms share the space.", "Our own script averages the atoms' charges, and gives any maximum of the density on a bond between two like atoms of a non-metal or metalloid to those atoms.", "The remaining notes are on the crystal's structure and ground state.", "In our tests on oxides of divalent Mn or Ni, the gap in r²SCAN with a U was mostly too narrow, by up to 1.8 eV.", "r²SCAN+U+rVV10 can choose the wrong magnetic order, or give one to a crystal that really has none."], "structure": {"cell": {"a": 11.062, "b": 5.664, "c": 9.366, "beta": 124.23}, "sites": [["Mn", "4e", 0, 0.0549, 0.25], ["H", "8f", 0.1774, 0.1636, 0.1474], ["H", "8f", 0.2236, 0.3822, 0.6508], ["C", "8f", 0.0513, 0.444, 0.8503], ["O", "8f", 0.0884, 0.3589, 0.4245], ["O", "8f", 0.0892, 0.2464, 0.9229], ["O", "8f", 0.1929, 0.0577, 0.2388]], "relaxed_in": "r²SCAN+U+rVV10 (U = 1.7 eV on Mn)", "starting_structure": "a measured one from the Crystallography Open Database"}, "values": {"mean_charges_e": {"Mn": 1.6, "H": 0.64, "C": 1.75, "O": -1.27}, "mean_basin_volumes_Å3": {"Mn": 10.6, "H": 1.7, "C": 4.9, "O": 15.7}}, "ground_state": {"method": "r²SCAN+U+rVV10", "program": "our DFT code", "energy_above_hull_meV_per_atom": 49, "magnetic_order": "antiferromagnetic"}, "notes_on_the_results": {"notes": ["The remaining notes are on the crystal's structure and ground state.", "Its volume ends 7% smaller than in the measured structure from which it began. The calculation leaves out thermal and zero-point expansion."]}, "run_times": {"this_property": ["Our DFT code, r²SCAN+U+rVV10 single point with Bader charges (52 atoms, 96 k-points, spin-polarised): 99 s on 16 vCPUs (AMD EPYC)."]}}